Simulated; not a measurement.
{"formula": "C12H15ClN4O3", "space_group": "P-1", "property": "orbital make-up of the electronic states", "method": {"name": "r²SCAN+rVV10, with Löwdin's projections of the states", "program": "our DFT code", "known_error": "In our tests on 61 crystals, our DFT code and VASP agreed within 0.05 eV on a centre and 1 point on a share nine times in ten, but another choice of orbitals often changes a share by 10 to 60% of itself, and typically moves a centre by 0.1 eV, or by 0.3 for an early metal's d and 0.7 for a metal's p."}, "notes": ["Our DFT code projects the states on free atoms' orbitals, made orthogonal by Löwdin's method, and our own script averages over energy, so counts and shares are approximate.", "A shell's centre is the mean energy of the middle 80% of its filled states, over all its element's atoms, and its marks are the means around their 10% and 90% points. Its count includes its share of the bonds, so a formally empty shell has one too.", "Energies are from the valence-band top, and states are counted down to −12 eV. A shell may have gaps between its marks, so its centre is a mean and needn't be a level. Weight in a distant band can pull a mark far out, and the centre too.", "The shares of the highest filled and the lowest empty state are means over any states that are degenerate with them. Those within 0.3 eV can differ, since a flatter band nearby can outweigh that state.", "The rest of the states lies in shells that aren't named, such as most elements' outer s, or in no orbital, as between the atoms."], "caution": "Some of these results are doubtful; see the notes after them.", "values": {"filled_shells": {"C 2p": {"electrons_per_atom": 2.6, "centre_eV": -5.29, "lower_mark_eV": -9.5, "upper_mark_eV": -1.3}, "H 1s": {"electrons_per_atom": 0.6, "centre_eV": -6.47, "lower_mark_eV": -10.9, "upper_mark_eV": -2.7}, "O 2p": {"electrons_per_atom": 4.7, "centre_eV": -3.99, "lower_mark_eV": -8.5, "upper_mark_eV": -1.0}, "N 2p": {"electrons_per_atom": 3.6, "centre_eV": -5.82, "lower_mark_eV": -10.5, "upper_mark_eV": -1.1}, "Cl 3p": {"electrons_per_atom": 5.7, "centre_eV": -0.95, "lower_mark_eV": -1.9, "upper_mark_eV": -0.7}}, "shares_within_0.3_eV_of_the_valence_band_top_percent": {"C 2p": 63, "O 2p": 20, "N 2p": 13, "Cl 3p": 3, "the rest": 1}, "shares_within_0.3_eV_of_the_conduction_band_bottom_percent": {"C 2p": 51, "N 2p": 42, "O 2p": 4, "Cl 3p": 1, "the rest": 3}, "shares_of_the_highest_filled_state_percent": {"C 2p": 57, "N 2p": 24, "O 2p": 16, "Cl 3p": 1, "the rest": 1}, "shares_of_the_lowest_empty_state_percent": {"C 2p": 48, "N 2p": 44, "O 2p": 4, "Cl 3p": 1, "the rest": 3}}, "structure": {"cell": {"a": 6.461, "b": 8.145, "c": 12.854, "alpha": 93.67, "beta": 91.39, "gamma": 106}, "sites": [["C", "2i", 0.0753, 0.2395, 0.0417], ["C", "2i", 0.1736, 0.3031, 0.745], ["C", "2i", 0.1796, 0.2956, 0.6372], ["C", "2i", 0.2143, 0.4607, 0.8038], ["C", "2i", 0.2298, 0.4513, 0.5877], ["C", "2i", 0.26, 0.6126, 0.7561], ["C", "2i", 0.2691, 0.6105, 0.6468], ["C", "2i", 0.2788, 0.5906, 0.4289], ["C", "2i", 0.2841, 0.5692, 0.3171], ["C", "2i", 0.3167, 0.7514, 0.4851], ["C", "2i", 0.3127, 0.7605, 0.5916], ["C", "2i", 0.4006, 0.8157, 0.1016], ["H", "2i", 0.0539, 0.0521, 0.6111], ["H", "2i", 0.0561, 0.7008, 0.956], ["H", "2i", 0.0581, 0.1525, 0.1044], ["H", "2i", 0.0645, 0.1665, 0.9662], ["H", "2i", 0.1356, 0.1836, 0.7827], ["H", "2i", 0.2058, 0.33, 0.4389], ["H", "2i", 0.2115, 0.4624, 0.8882], ["H", "2i", 0.2537, 0.4398, 0.2802], ["H", "2i", 0.2876, 0.7343, 0.8009], ["H", "2i", 0.3169, 0.5576, 0.1259], ["H", "2i", 0.3457, 0.8643, 0.4416], ["H", "2i", 0.3408, 0.8833, 0.6355], ["H", "2i", 0.3914, 0.3262, 0.0325], ["H", "2i", 0.3482, 0.9927, 0.2121], ["H", "2i", 0.4565, 0.0668, 0.0934], ["O", "2i", 0.143, 0.1515, 0.5751], ["O", "2i", 0.2726, 0.3722, 0.0545], ["O", "2i", 0.4403, 0.7842, 0.0089], ["N", "2i", 0.2367, 0.4482, 0.4814], ["N", "2i", 0.3286, 0.7049, 0.2655], ["N", "2i", 0.3388, 0.6793, 0.163], ["N", "2i", 0.415, 0.972, 0.1433], ["Cl", "2i", 0.1486, 0.1258, 0.3164]], "relaxed_in": "r²SCAN+rVV10", "starting_structure": "a measured one from the Crystallography Open Database"}, "ground_state": {"method": "r²SCAN+rVV10", "program": "our DFT code", "energy_above_hull_meV_per_atom": 206, "magnetic_order": "none"}, "notes_on_the_results": {"notes": ["What a shell has below the lowest energy that is counted, as in the 2s bands of N, O and F, is left out, so its count can be short. That limit may run through a band here, so the marks and centres of H 1s and N 2p may depend on it.", "The remaining notes are on the crystal's structure and ground state.", "In our tests on crystals of molecules, so narrow a gap in r²SCAN+rVV10 was typically 25 to 40% narrower than HSE06's, which may itself be too narrow."]}, "run_times": {"this_property": ["Our DFT code, r²SCAN+rVV10 single point with density of states (70 atoms, 48 k-points, 315-point k-mesh for the density of states): 5.3 min on 16 vCPUs (Intel Xeon)."]}}